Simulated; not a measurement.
{"formula": "Ca2Sc2Bi2As", "space_group": "I4/mmm", "property": "Bader charges", "method": {"name": "r²SCAN+rVV10, with Bader's analysis of the density", "program": "our DFT code", "known_error": "In our tests on over 100 crystals, our DFT code's and VASP's mean charges of an element differed by 0.01 e in the median, and by about 0.3 e at most, in perchlorates, where our DFT code's match a calculation with all the electrons."}, "notes": ["A Bader charge is not an oxidation state: in a salt it's usually smaller, and in an alloy it also counts how the atoms share the space.", "Our own script averages the atoms' charges, and gives any maximum of the density on a bond between two like atoms of a non-metal or metalloid to those atoms.", "Electrons between the atoms, as in an electride, count as an atom's unless the density has a maximum there.", "The values leave out spin–orbit coupling."], "values": {"mean_charges_e": {"Ca": 1.41, "Sc": 1.51, "Bi": -1.89, "As": -2.06}, "mean_basin_volumes_Å3": {"Ca": 17.0, "Sc": 12.8, "Bi": 56.8, "As": 30.6}}, "structure": {"cell": {"a": 4.998, "c": 16.322}, "sites": [["Ca", "4e", 0, 0, 0.1741], ["Sc", "4c", 0, 0.5, 0], ["Bi", "4e", 0, 0, 0.3701], ["As", "2a", 0, 0, 0]], "relaxed_in": "r²SCAN+rVV10", "starting_structure": "a calculated one from the Alexandria database"}, "ground_state": {"method": "r²SCAN+rVV10", "program": "our DFT code", "energy_above_hull_meV_per_atom": 120, "magnetic_order": "none"}, "run_times": {"this_property": ["Our DFT code, r²SCAN+rVV10 single point with Bader charges (7 atoms, 400 k-points): 49 s on 4 vCPUs (Intel Xeon)."]}}